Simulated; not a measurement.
{"title": "Ge (second layer) + Si (top layer) → Ge (top layer) + Si (second layer), on H-covered Si(001)-2×1, strained by −3.0% in its plane", "sort": "direct exchange between the top two layers", "process": "epitaxy on Si from the vapour, or its doping, pretreatment or contamination", "equation": "Ge (second layer) + Si (top layer) → Ge (top layer) + Si (second layer)", "surface": "H-covered Si(001)-2×1, strained by −3.0% in its plane: rows of dimers, eight to a cell. Each dangling bond bears H.", "series": [{"series": "direct exchange between the top two layers, as the strain changes (dopant: Ge; crystal: Si; face: (001)-2×1; cover: H)", "what_changes": "the strain", "here": "strained by −3.0% in its plane"}, {"series": "direct exchange between the top two layers, as the cover changes (dopant: Ge; crystal: Si; face: (001)-2×1; strain: strained by −3.0% in its plane)", "what_changes": "the cover", "here": "H"}, {"series": "direct exchange between the top two layers, as the dopant changes (crystal: Si; face: (001)-2×1; cover: H; strain: strained by −3.0% in its plane)", "what_changes": "the dopant", "here": "Ge"}], "method": {"slab": "The slab has 7 atomic layers, and was built, before its strain, at the bulk's r²SCAN+rVV10 lattice constants. Its lowest two layers are held, as is the underside's ending of H. The top's reconstruction and cover were chosen, and weren't tested against others. For this record DFT relaxed all but the 64 held atoms of the slab's 160 (GeSi₁₁₁H₄₈), in a periodic cell of 14.91 by 14.91 Å at 90° (2.22 nm²) that is 22.5 Å high.", "dft": "Plane-wave PAW DFT in our DFT code, with a cutoff of 510 eV (around which the plane waves fade out), the single k-point (0.25, 0.25), Gaussian smearing of 0.02 eV and a dipole correction. Structures were converged on r²SCAN+rVV10's own forces, to 0.03 eV/Å unless a doubt says otherwise, by our optimiser, in which a learned potential only chooses the next point. Each energy is then a single point with a search for lower electronic states, magnetic ones included. The values in HSE06-D3(BJ), rev-vdW-DF2 and RPBE are such single points on r²SCAN+rVV10's structures, and not those methods' own minima or saddles. RPBE has no dispersion term, so can put a state that dispersion binds, as it does a large adsorbed molecule, far too high.", "search": "Paths were searched with the potential PET-MAD (PET-MAD-S 1.6, learned from r²SCAN without spin), with D3(BJ) added. It relaxed 32 chains of images to 2 given ends, and found 31 paths, repeats included. 4 of the lowest paths were then tried in DFT. The record gives one that runs downhill from the gas if there is one, and otherwise the lowest, preferring those without side reactions. Each saddle has a negative curvature in DFT, and was followed down on both sides. A lower path, or another reaction altogether, may exist.", "clusters": "A value “on a cluster” is the slab's in HSE06-D3(BJ), plus the named method's less HSE06-D3(BJ)'s on H30GeSi25, which is cut from each structure around the reacting atoms, with H on its 24 cut bonds. A gas is its own cluster. Those runs are our DFT code's, all-electron and scalar-relativistic, with the functionals in x2c-TZVPPall with added diffuse functions, and with no counterpoise correction. Whatever the cluster leaves out, such as most of a molecule's binding by dispersion, stays the hybrid's. As a test of the cut, the change from r²SCAN+rVV10 to HSE06-D3(BJ) in the barrier differs by 0.03 eV between cluster and slab, or 1% of that value.", "zero_point_terms": "They are harmonic, from the vibrations of 10 atoms at and around the reacting bonds, with all the others held. Each is for r²SCAN+rVV10's own states, and needn't suit a method whose value is between others.", "warnings": "The optimiser's points go through the program's interface for dynamics, which can warn of a trajectory's energy whenever the search jumps to an unrelated structure. A real change of electronic state at a given structure shows against its single point, and is then listed as a doubt."}, "known_errors": ["This sort of step hasn't been checked against measurements. Where 17 of our saddles' energies from the gas were set against experiments, mostly for small molecules on silicon and metals, r²SCAN+rVV10 was off by 0.38 eV on average (70% of their mean size), and too low in 16. On the same structures the error was 0.30 eV (55%) in rev-vdW-DF2, 0.28 eV (51%) in RPBE.", "In 94 random steps of this kind, a second search with two to four times the tries found a path more than 0.1 eV lower, or one with no barrier, in 6, where barriers averaged 1.0 eV. Six slower ones hadn't ended, and neither search can find a mechanism that wasn't among its routes.", "On our structures, mostly of non-metals, VASP's single points repeated 133 of r²SCAN+rVV10's barriers to 0.008 eV on average (1% of their mean size), and 159 reaction energies to 0.012 eV (1%). A finer k-mesh moved such values by under 0.01 eV on average (under 1%), and by 0.17 eV at most.", "Energies are electronic ones, extrapolated to no smearing, with no zero-point, thermal or entropy terms and no spin–orbit coupling. They hold for this slab and coverage, and the slab's size wasn't varied for this case."], "reacting_bonds": {"site_and_mechanism": "the two bonded atoms swap places directly, with no adatom or vacancy to help"}, "outcome": "Three saddles were found on the path.", "values": [{"quantity": "barrier", "definition": "The energy of saddle 2 less that of the surface before the step. It's the path's largest rise from a minimum to a later saddle.", "eV": {"r²SCAN+rVV10": 3.37, "HSE06-D3(BJ)": 3.41, "rev-vdW-DF2": 3.0, "RPBE": 2.98, "ωB97M-V on a cluster": 3.59}, "agreement": "The slab's 3 methods with dispersion span 0.41 eV, or 12% of r²SCAN+rVV10's value.", "zero_point_term_to_add_eV": {"r²SCAN+rVV10": -0.09}}, {"quantity": "reverse barrier", "definition": "The energy of saddle 2 less that of the path's end. It's the largest such rise on the way back from the path's end.", "eV": {"r²SCAN+rVV10": 3.28, "HSE06-D3(BJ)": 3.33, "rev-vdW-DF2": 2.92, "RPBE": 2.92, "ωB97M-V on a cluster": 3.47}, "agreement": "The slab's 3 methods with dispersion span 0.41 eV, or 13% of r²SCAN+rVV10's value.", "zero_point_term_to_add_eV": {"r²SCAN+rVV10": -0.08}}, {"quantity": "reaction energy", "definition": "The energy of the path's end less that of the surface before the step. It's negative where the step releases energy. The product is the minimum in which this path ends, and may not be the lowest.", "eV": {"r²SCAN+rVV10": 0.09, "HSE06-D3(BJ)": 0.08, "rev-vdW-DF2": 0.08, "RPBE": 0.06, "ωB97M-V on a cluster": 0.12}, "agreement": "The slab's 3 methods with dispersion agree on the sign, and span 0.01 eV. RPBE, without dispersion, has the same sign as r²SCAN+rVV10.", "zero_point_term_to_add_eV": {"r²SCAN+rVV10": -0.01}}], "rate_constants": {"about": "log₁₀ of rates in s⁻¹ over one saddle at one site, by harmonic transition-state theory. Each takes its method's energies, and r²SCAN+rVV10's quantum vibrations of the atoms that the zero-point terms cover, with those under 50 cm⁻¹ raised to that. The spread is that of the methods with dispersion. It isn't the whole error, since tunnelling, other paths, anharmonic motion and the other atoms' entropy are left out. None is given where a barrier is too low for the theory, or from a molecule that the method binds by under 3kT. They haven't been checked against measurements, and aren't rates of growth or etching.", "tables": [{"of": "From the surface before the step over saddle 2.", "rates": [{"celsius": 400, "log10_per_second": {"r²SCAN+rVV10": -10.8, "HSE06-D3(BJ)": -11.0, "rev-vdW-DF2": -8.0, "RPBE": -7.9, "ωB97M-V on a cluster": -12.4}, "spread_in_decades": 4.4}, {"celsius": 600, "log10_per_second": {"r²SCAN+rVV10": -5.0, "HSE06-D3(BJ)": -5.2, "rev-vdW-DF2": -2.9, "RPBE": -2.8, "ωB97M-V on a cluster": -6.3}, "spread_in_decades": 3.4}, {"celsius": 800, "log10_per_second": {"r²SCAN+rVV10": -1.4, "HSE06-D3(BJ)": -1.6, "rev-vdW-DF2": 0.3, "RPBE": 0.4, "ωB97M-V on a cluster": -2.5}, "spread_in_decades": 2.8}, {"celsius": 1000, "log10_per_second": {"r²SCAN+rVV10": 1.1, "HSE06-D3(BJ)": 0.9, "rev-vdW-DF2": 2.5, "RPBE": 2.6, "ωB97M-V on a cluster": 0.2}, "spread_in_decades": 2.3}]}, {"of": "Backwards from the path's end over saddle 2.", "rates": [{"celsius": 400, "log10_per_second": {"r²SCAN+rVV10": -10.2, "HSE06-D3(BJ)": -10.5, "rev-vdW-DF2": -7.5, "RPBE": -7.5, "ωB97M-V on a cluster": -11.6}, "spread_in_decades": 4.1}, {"celsius": 600, "log10_per_second": {"r²SCAN+rVV10": -4.6, "HSE06-D3(BJ)": -4.8, "rev-vdW-DF2": -2.5, "RPBE": -2.5, "ωB97M-V on a cluster": -5.7}, "spread_in_decades": 3.2}, {"celsius": 800, "log10_per_second": {"r²SCAN+rVV10": -1.1, "HSE06-D3(BJ)": -1.3, "rev-vdW-DF2": 0.6, "RPBE": 0.6, "ωB97M-V on a cluster": -2.0}, "spread_in_decades": 2.6}, {"celsius": 1000, "log10_per_second": {"r²SCAN+rVV10": 1.4, "HSE06-D3(BJ)": 1.2, "rev-vdW-DF2": 2.8, "RPBE": 2.8, "ωB97M-V on a cluster": 0.6}, "spread_in_decades": 2.2}]}]}, "notes": ["ωB97M-V on a cluster gave no energy for saddle 1 and saddle 3. A closed shell or a doublet on the cluster can't stand for the slab's spin."], "states": {"about": "All of these are r²SCAN+rVV10's, unless a key names another method. An atom's number is its place in the cell, and a bonded neighbour is any atom within about 1.3 times the sum of the covalent radii, which at a saddle can be a mere contact. Energies count from the surface before the step, with any arriving gas far away. An imaginary wavenumber is from DFT's curvature along a direction that the optimiser's model gave, so its size is a lower limit. Stiff vibrations are the harmonic ones above 1300 cm⁻¹, of the atoms around the reacting bonds alone. Bader's charges are left out where their basins were doubtful, and on a slab with covalent bonds between like atoms, where their signs can mislead. Löwdin's are on another scale, and are too positive by the electrons that their orbitals miss, as their mean shows. Atoms' moments are Hirshfeld's. A slab's gap and edges are those of the whole thin slab at its k-points, surface states and underside included, so they aren't the material's own. Those points omit Γ, so they can overstate even the slab's gap, and serve only to compare states. The dipole is the whole cell's, and is positive where its positive end is on top.", "in_order": [{"state": "the surface before the step", "is": "a minimum", "energy_eV": 0.0, "stiff_vibrations_per_cm": [2159, 2163, 2166], "bonded_neighbours_Å": {"Si11": "H159 1.49, Si27 2.32, Si12 2.39, Ge23 2.36", "Ge23": "Si11 2.36, Si7 2.36, Si39 2.37, Si38 2.37"}, "loewdin_charges_e": {"Si11": 0.18, "Ge23": -0.1, "mean of all atoms": 0.04}, "gap_eV": {"r²SCAN+rVV10": 1.73, "HSE06-D3(BJ)": 2.21}, "band_edges_from_the_vacuum_eV": {"r²SCAN+rVV10": {"highest_filled": -5.12, "lowest_empty": -3.39}, "HSE06-D3(BJ)": {"highest_filled": -5.38, "lowest_empty": -3.17}}, "dipole_e_Å": 0.26}, {"state": "the path's start", "is": "a minimum", "energy_eV": 0.0}, {"state": "saddle 1", "is": "a saddle", "energy_eV": 2.93, "imaginary_wavenumber_per_cm": 324, "stiff_vibrations_per_cm": [1789, 2150, 2170], "bonded_neighbours_Å": {"Si11": "Si27 2.35, Si12 2.38, Ge23 2.55", "Ge23": "H159 1.56, Si7 2.36, Si38 2.44, Si11 2.55, Si39 2.58"}, "loewdin_charges_e": {"Si11": -0.02, "Ge23": -0.06, "mean of all atoms": 0.04}, "moments_muB": {"cell": 0.0, "Si11": -0.21}, "gap_eV": {"r²SCAN+rVV10": 0.52, "HSE06-D3(BJ)": 0.86}, "dipole_e_Å": 0.14, "other_bonds_since_the_reactants": "Ge23–H159 formed, and Si11–H159 parted"}, {"state": "intermediate 1", "is": "a minimum", "energy_eV": 1.59, "other_bonds_since_the_reactants": "Si11–Si39 and Ge23–H159 formed, and Si11–H159 and Ge23–Si39 parted"}, {"state": "saddle 2", "is": "a saddle", "energy_eV": 3.37, "imaginary_wavenumber_per_cm": 214, "stiff_vibrations_per_cm": [2072, 2079, 2158], "bonded_neighbours_Å": {"Si11": "Ge23 2.25, Si39 2.36, Si27 2.38, Si38 2.56", "Ge23": "H159 1.53, Si11 2.25, Si7 2.35"}, "loewdin_charges_e": {"Si11": 0.15, "Ge23": 0.28, "mean of all atoms": 0.04}, "gap_eV": {"r²SCAN+rVV10": 0.57, "HSE06-D3(BJ)": 0.93}, "dipole_e_Å": 0.27, "other_bonds_since_the_reactants": "Si11–Si38, Si11–Si39 and Ge23–H159 formed, and Si11–Si12, Si11–H159, Ge23–Si38 and Ge23–Si39 parted"}, {"state": "intermediate 2", "is": "a minimum", "energy_eV": 1.6, "other_bonds_since_the_reactants": "Si11–Si38, Si11–Si39, Si12–Ge23 and Ge23–H159 formed, and Si11–Si12, Si11–H159, Ge23–Si38 and Ge23–Si39 parted"}, {"state": "saddle 3", "is": "a saddle", "energy_eV": 3.05, "imaginary_wavenumber_per_cm": 318, "stiff_vibrations_per_cm": [2043, 2131, 2156], "bonded_neighbours_Å": {"Si11": "Si39 2.32, Si38 2.33, Si7 2.69, Ge23 2.37", "Ge23": "H159 1.54, Si11 2.37, Si12 2.43, Si7 2.55"}, "loewdin_charges_e": {"Si11": 0.03, "Ge23": 0.07, "mean of all atoms": 0.04}, "moments_muB": {"cell": 0.0, "Si27": 0.32, "Ge23": -0.13}, "gap_eV": {"r²SCAN+rVV10": 0.49, "HSE06-D3(BJ)": 0.72}, "dipole_e_Å": 0.27, "other_bonds_since_the_reactants": "Si7–Si11, Si11–Si38, Si11–Si39, Si12–Ge23 and Ge23–H159 formed, and Si11–Si12, Si11–Si27, Si11–H159, Ge23–Si38 and Ge23–Si39 parted"}, {"state": "the path's end", "is": "a minimum", "energy_eV": 0.09, "stiff_vibrations_per_cm": [2073, 2162, 2164], "bonded_neighbours_Å": {"Si11": "Si7 2.32, Si39 2.32, Si38 2.34, Ge23 2.36", "Ge23": "H159 1.53, Si11 2.36, Si27 2.36, Si12 2.43"}, "loewdin_charges_e": {"Si11": 0.04, "Ge23": 0.03, "mean of all atoms": 0.04}, "gap_eV": {"r²SCAN+rVV10": 1.73, "HSE06-D3(BJ)": 2.21}, "dipole_e_Å": 0.26, "other_bonds_since_the_reactants": "Si7–Si11, Si11–Si38, Si11–Si39, Si12–Ge23, Ge23–Si27 and Ge23–H159 formed, and Si7–Ge23, Si11–Si12, Si11–Si27, Si11–H159, Ge23–Si38 and Ge23–Si39 parted"}]}, "structures": {"about": "Positions in Å of the reacting groups and the atoms that hold them, with the vacuum along +z. The slab is periodic in its plane, so two bonded atoms may be printed a cell apart. The minima and saddles are r²SCAN+rVV10's.", "the path's start": "Si7 8.14 3.70 15.23; Si11 8.14 7.49 15.23; Si12 10.53 7.46 15.21; Ge23 7.53 5.59 13.97; Si27 7.55 9.33 13.95; Si38 5.56 5.59 12.64; Si39 9.33 5.59 12.43; H159 7.57 7.49 16.61", "saddle 1": "Si7 8.12 3.62 15.30; Si11 8.32 7.53 15.50; Si12 10.68 7.55 15.20; Ge23 7.30 5.56 14.23; Si27 7.66 9.21 13.99; Si38 5.56 5.51 12.53; Si39 9.26 5.73 12.55; H159 6.15 6.15 15.11", "saddle 2": "Si7 8.27 3.30 15.58; Si11 7.71 6.71 13.88; Si12 10.44 7.43 15.35; Ge23 7.05 5.30 15.50; Si27 7.51 9.08 13.76; Si38 5.68 5.66 12.73; Si39 9.34 5.69 12.51; H159 5.91 5.59 16.48", "saddle 3": "Si7 8.36 3.89 15.42; Si11 7.55 5.93 13.87; Si12 10.73 7.30 15.30; Ge23 8.58 6.38 15.95; Si27 7.47 9.18 13.88; Si38 5.58 5.65 12.66; Si39 9.36 5.60 12.45; H159 7.60 7.03 16.94", "the path's end": "Si7 8.12 3.72 15.20; Si11 7.54 5.57 13.94; Si12 10.55 7.46 15.21; Ge23 8.12 7.46 15.24; Si27 7.54 9.34 13.94; Si38 5.59 5.59 12.65; Si39 9.32 5.59 12.44; H159 7.52 7.45 16.65"}, "run_times": ["r²SCAN+rVV10 relaxation in our DFT code, with the learned potential PET-MAD choosing the steps, 4 runs (160 atoms): 38 to 60 s each on 16 vCPUs (AMD EPYC).", "r²SCAN+rVV10 single point in our DFT code, with a search for lower electronic states, 18 runs (160 atoms): 74 to 480 s each on 16 vCPUs (AMD EPYC, Intel Xeon).", "search for the step's paths with the learned potential PET-MAD and D3(BJ) (160 atoms): 6,497 s on 16 vCPUs (AMD EPYC).", "r²SCAN+rVV10 search for saddles and their ends in our DFT code, with the learned potential PET-MAD choosing the steps, 2 runs (160 atoms): 2,109 to 5,213 s each on 16 vCPUs (AMD EPYC).", "rev-vdW-DF2 single point in our DFT code, with a search for lower electronic states (160 atoms): 84 s on 16 vCPUs (AMD EPYC).", "RPBE single point in our DFT code, with a search for lower electronic states (160 atoms): 64 s on 16 vCPUs (AMD EPYC).", "HSE06-D3(BJ) single point in our DFT code, with a search for lower electronic states (160 atoms): 24 s on one H100.", "rev-vdW-DF2 single points on 4 structures in our DFT code, with a search for lower electronic states (160 atoms): 740 s on 16 vCPUs (Intel Xeon).", "RPBE single points on 4 structures in our DFT code, with a search for lower electronic states (160 atoms): 345 s on 16 vCPUs (AMD EPYC).", "HSE06-D3(BJ) single points on 4 structures in our DFT code, with a search for lower electronic states (160 atoms): 87 s on one H200.", "r²SCAN+rVV10 force constants by finite differences in our DFT code, 5 runs (160 atoms): 606 to 5,725 s each on 16 vCPUs (AMD EPYC).", "single points of a molecule or a capped cluster in HSE06-D3(BJ), ωB97M-V, r²SCAN+rVV10, in a triple-zeta basis, in our DFT code, 3 runs (56 atoms): 129 to 161 s each on 16 vCPUs (AMD EPYC)."]}